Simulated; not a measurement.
{"formula": "Ca2ZrRh3", "space_group": "Cmmm", "property": "relaxed structure and formation energy", "method": {"name": "r²SCAN", "program": "dft", "known_error": "On alloys and other crystals with few anions or none in our tests, it missed measured formation enthalpies by 0.05 eV per atom and volumes by 1.5% on average. Its competing phases and elements may have used any of our builds. Put on one zero, their energies agreed within 0.13 meV per atom in nine of ten, but about one magnetic run in fifty ended in another state."}, "notes": ["A learned potential took the relaxation's first steps, and DFT finished it. No distortion of lower symmetry was looked for, except any that an order of spins or orbitals brings, so the crystal may be unstable against one.", "The hull is built from a list of measured and predicted phases of these elements, in the same method. Most of those were relaxed by a learned potential and then loosely by DFT, which in a few left the potential's cell as it was.", "In our tests the cohesive energies of 22 transition metals missed by 0.4 eV per atom on average, and a compound carries its elements' errors in proportion.", "The states at the Fermi level are averaged over about 0.1 eV.", "A label such as Ca1 counts that element's sites, in the structure's order.", "The formation energy is relative to fcc Ca, ω-Zr (lower in r²SCAN than its usual form) and fcc Rh.", "Our list of phases has no other structure of this formula, so none was compared."], "values": {"formation_energy_eV_per_atom": -0.583, "energy_above_hull_meV_per_atom": 32, "cohesive_energy_eV_per_atom": 4.95, "band_gap_eV": 0.0, "states_at_fermi_level_per_eV_per_atom": 0.41, "unenhanced_sommerfeld_coefficient_mJ_per_K2_per_mol_of_atoms": 0.96, "density_g_per_cm3": 7.02, "volume_Å3_per_atom": 18.93, "magnetic_order": "none", "dimensions_of_bonding": 3, "is_polar": false, "nearest_neighbours_Å": {"Zr–Rh": 2.72, "Ca–Rh": 2.83}, "neighbours": {"Ca1": "8 Rh (4 at 3.00 and 4 at 3.11 Å) and 6 Ca (4 at 3.32 and 2 at 3.42 Å)", "Ca2": "8 Rh (4 at 2.83 and 4 at 2.88 Å), 4 Zr at 3.31 Å and 2 Ca at 3.42 Å", "Ca3": "8 Rh (2 at 2.95, 2 at 2.98 and 4 at 3.04 Å), 4 Ca (2 at 3.32 and 2 at 3.35 Å) and 2 Zr at 3.42 Å", "Zr": "8 Rh (2 at 2.72 and 6 at 2.80 Å), 4 Ca (2 at 3.31 and 2 at 3.42 Å) and 2 Zr at 3.37 Å", "Rh1": "2 Zr at 2.80 Å, 6 Ca (2 at 2.83, 2 at 2.98 and 2 at 3.00 Å) and 5 Rh (1 at 3.12 and 4 at 3.40 Å)", "Rh2": "3 Zr (1 at 2.72 and 2 at 2.80 Å), 5 Ca at 2.88 to 3.11 Å and 5 Rh (1 at 3.02, 2 at 3.18 and 2 at 3.40 Å)"}, "lowest_mixture_of_other_formulas": [{"formula": "CaZrRh2", "space_group": "P4/mmm", "share_of_atoms": 0.667, "formation_energy_eV_per_atom": -0.724, "structure_is_from": "Alexandria"}, {"formula": "CaRh2", "space_group": "P6_3/mmc", "share_of_atoms": 0.188, "formation_energy_eV_per_atom": -0.448, "structure_is_by_analogy": true}, {"formula": "Ca5Rh2", "space_group": "C2/c", "share_of_atoms": 0.146, "formation_energy_eV_per_atom": -0.333, "structure_is_from": "Alexandria"}], "energy_above_that_mixture_meV_per_atom": 32}, "structure": {"cell": {"a": 4.719, "b": 14.085, "c": 6.835}, "sites": [["Ca", "2a", 0, 0, 0], ["Ca", "2d", 0, 0, 0.5], ["Ca", "4i", 0, 0.3343, 0], ["Zr", "4j", 0, 0.3352, 0.5], ["Rh", "4l", 0, 0.5, 0.2719], ["Rh", "8n", 0, 0.1742, 0.2793]], "relaxed_in": "r²SCAN", "before_relaxation": {"source": "a calculated one from the Alexandria database", "space_group": "Cmmm", "cell": {"a": 4.775, "b": 14.27, "c": 6.811}, "sites": [["Ca", "2a", 0, 0, 0], ["Ca", "2d", 0, 0, 0.5], ["Ca", "4i", 0, 0.3343, 0], ["Zr", "4j", 0, 0.335, 0.5], ["Rh", "4l", 0, 0.5, 0.2704], ["Rh", "8n", 0, 0.174, 0.2779]]}}, "notes_on_the_results": {"notes": ["No lower state came from starting with parallel spins."]}, "run_times": {"relaxation_and_ground_state": ["The learned potential PET-MAD, first guess at the structure, which DFT may not use (12 atoms): 13 s on 4 vCPUs (AMD EPYC).", "r²SCAN single point, 5 runs (12 atoms): from 10 s (144 k-points, light settings) to 25 s (384 k-points) on 4 vCPUs (AMD EPYC), summing to 90 s.", "r²SCAN relaxation, 2 runs (12 atoms): 13 s (160 k-points, 5 steps) and 16 s (384 k-points, 4 steps) on 16 vCPUs (AMD EPYC).", "r²SCAN single point with band energies (12 atoms, 192 k-points, bands at 190 k-points): 16 s on 16 vCPUs (AMD EPYC).", "Together these used 19 vCPU-minutes."]}}